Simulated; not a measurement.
{"formula": "AmSb5O12", "space_group": "R-3m", "property": "orbital make-up of the electronic states", "method": {"name": "r²SCAN, with Löwdin's projections of the states", "program": "our DFT code", "known_error": "In our tests on 61 crystals, our DFT code and VASP agreed within 0.05 eV on a centre and 1 point on a share nine times in ten, but another choice of orbitals often changes a share by 10 to 60% of itself, and typically moves a centre by 0.1 eV, or by 0.3 for an early metal's d and 0.7 for a metal's p."}, "notes": ["Our DFT code projects the states on free atoms' orbitals, made orthogonal by Löwdin's method, and our own script averages over energy, so counts and shares are approximate.", "A shell's centre is the mean energy of the middle 80% of its filled states, over all its element's atoms, and its marks are the means around their 10% and 90% points. Its count includes its share of the bonds, so a formally empty shell has one too.", "What a shell has below the lowest energy that is counted, as in the 2s bands of N, O and F, is left out, so its count can be short.", "Energies are from the valence-band top, and states are counted down to −12 eV, or −17 for Sb 5s. A shell may have gaps between its marks, so its centre is a mean and needn't be a level. Weight in a distant band can pull a mark far out, and the centre too.", "In reality the 5f states of Am are much changed by spin–orbit coupling and by correlation, which are left out, so their figures are only a rough guide.", "The shares of the highest filled and the lowest empty state are means over any states that are degenerate with them. Those within 0.3 eV can differ, since a flatter band nearby can outweigh that state.", "The rest of the states lies in shells that aren't named, such as most elements' outer s, or in no orbital, as between the atoms. Most metals' empty p shells aren't projected on, so their neighbours' counts and shares take in part of that weight.", "The d shell of Am is wide enough to take in part of the neighbours' states, so its weight in the filled states can be too high.", "These states are calculated without spin–orbit coupling, which would split Sb 5p.", "The remaining notes are on the crystal's structure and ground state.", "Nearly all the compounds of Am from which the hull is built are copies of like elements' compounds, so a missing competing phase is likelier than usual.", "A partly filled 5f shell has several states in r²SCAN, and a calculation can end in one that is up to 0.1 eV per atom above the lowest, with another gap and another ranking of the magnetic orders. In our tests against measurement, r²SCAN bound trivalent americium too weakly, by about 0.8 eV for each Am atom, and tetravalent by 0.4. So it can make americium divalent where it really isn't.", "The ground state's moments on americium are the spins alone, without the orbital moments that spin–orbit coupling brings. In trivalent americium, the usual kind, the orbital moment cancels the spin, so americium may really have no moment.", "r²SCAN puts the filled 5f levels of americium too high and the empty ones too low, so the real gap may be much wider than r²SCAN's, as it was by 1.5 to 2 eV in our tests of three dioxides.", "With spin–orbit coupling a gap in r²SCAN is usually too narrow, so it needn't be nearer the real one than the gap without.", "r²SCAN can choose the wrong magnetic order, or give one to a crystal that really has none."], "caution": "The crystal's structure or ground state is in some doubt; see the notes after the results.", "structure": {"cell": {"a": 7.304, "c": 16.26}, "sites": [["Am", "3a", 0, 0, 0], ["Sb", "6c", 0, 0, 0.3505], ["Sb", "9d", 0.5, 0, 0.5], ["O", "18h", 0.1242, 0.8758, 0.1322], ["O", "18h", 0.1316, 0.8684, 0.7151]], "relaxed_in": "r²SCAN", "starting_structure": "a guess, made by putting other elements into another crystal's structure, with its cell estimated from like compounds, by learned potentials and a fit to DFT's volumes"}, "values": {"filled_shells": {"Am 6d": {"electrons_per_atom": 1.0, "centre_eV": -4.08, "lower_mark_eV": -6.8, "upper_mark_eV": -2.7}, "Am 5f": {"electrons_per_atom": 6.2, "centre_eV": -0.7, "lower_mark_eV": -2.1, "upper_mark_eV": -0.1}, "Sb 5s": {"electrons_per_atom": 1.0, "centre_eV": -7.78, "lower_mark_eV": -10.5, "upper_mark_eV": -1.9}, "Sb 5p": {"electrons_per_atom": 1.2, "centre_eV": -5.22, "lower_mark_eV": -8.0, "upper_mark_eV": -2.2}, "O 2p": {"electrons_per_atom": 5.0, "centre_eV": -3.79, "lower_mark_eV": -7.5, "upper_mark_eV": -2.0}}, "shares_within_0.3_eV_of_the_valence_band_top_percent": {"Am 5f": 87, "O 2p": 11, "the rest": 2}, "shares_within_0.3_eV_of_the_conduction_band_bottom_percent": {"Am 5f": 89, "O 2p": 9, "the rest": 2}, "shares_of_the_highest_filled_state_percent": {"Am 5f": 83, "O 2p": 15, "the rest": 2}, "shares_of_the_lowest_empty_state_percent": {"Am 5f": 91, "O 2p": 7, "the rest": 2}, "other_spins_edge_below_the_valence_band_top_eV": 1.42, "other_spins_edge_above_the_conduction_band_bottom_eV": 1.85, "top_and_bottom_have_opposite_spins": false}, "ground_state": {"method": "r²SCAN", "program": "our DFT code", "energy_above_hull_meV_per_atom": 11, "magnetic_order": "ferromagnetic", "kind_of_order_is_decided_in_this_method": false}, "notes_on_the_results": {"notes": ["The remaining notes are on the crystal's structure and ground state.", "The magnetic order is undecided, since the lowest states are too close to rank with confidence.", "A distortion to a lower symmetry strains the crystal by up to 0.3% and shifts atoms by up to 0.05 Å, which is averaged out in the structure that is given."]}, "run_times": {"this_property": ["Our DFT code, r²SCAN single point with density of states (36 atoms, 60 k-points, 384-point k-mesh for the density of states, spin-polarised): 6.1 min on 16 vCPUs (Intel Xeon)."]}}